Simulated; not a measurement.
{"formula": "BeGeN2", "space_group": "I-42d", "property": "point defect", "of": {"defect": "interstitial H"}, "method": {"name": "DD-RSH-CAM supercell at one k-point, with the atoms held where r²SCAN left them after a search in PBEsol, and corrected for its size", "program": "VASP 6.6.1, with our DFT code for the band gap and the permittivities, and pydefect 0.10.1 for the correction", "known_error": "Hydrogen's levels were 0.13 eV from measured ones on average in eight semiconductors, though in wide gaps it came out deep where a shallow state is also seen."}, "notes": ["Charges from +1 to −1 were calculated, in a supercell of 96 atoms whose images lie 9.8 Å apart. There, at one mean-value k-point, away from Γ, VASP relaxed nine defect structures with PBEsol, and then, with r²SCAN, the best at each charge that the defect held. A relaxation stops, often at its first step in the second functional, once it is predicted to gain under 4 meV more in the first or 8 meV in the second, and that gain is counted. One that runs out of steps may have up to 50 meV left. The size correction (after Kumagai and Oba) uses a static permittivity of 8.9 to 9.5 by axis.", "Only its likeliest places were calculated, so a lower one may have been missed. Only the nearest neighbours are listed, so longer bonds may be left out.", "The remaining notes are on the crystal's structure and ground state.", "The gap in r²SCAN is typically 20 to 30% too narrow, by our tests."], "caution": "Some of these results are doubtful; see the notes after them.", "structure": {"cell": {"a": 4.177, "c": 8.429}, "sites": [["Be", "4a", 0, 0, 0], ["Ge", "4b", 0, 0, 0.5], ["N", "8d", 0.2321, 0.25, 0.125]], "relaxed_in": "r²SCAN", "starting_structure": "a calculated one from the Alexandria database"}, "values": {"host_band_gap_eV": 5.13, "stable_charges": null, "transition_levels": [{"charges": "+1/-1", "above_valence_band_eV": null, "below_conduction_band_eV": null}]}, "ground_state": {"method": "r²SCAN", "program": "our DFT code", "energy_above_hull_meV_per_atom": 0, "magnetic_order": "none"}, "notes_on_the_results": {"notes": ["VASP then ran DD-RSH-CAM on two of the defect's structures and on the perfect cell, with the atoms held. Those are the states that were stable in r²SCAN or might become so, and the hybrid hasn't tested any other charge. The valence-band top is the perfect cell's highest level, moved by r²SCAN's step from its k-point to the true top, and the gap of 5.1 eV is DD-RSH-CAM's by our DFT code. DD-RSH-CAM's share of exact exchange falls from 100% at short range to 20% at long range, which is the inverse of the crystal's electronic permittivity, and is half way between at 0.3 Å.", "As the Fermi level rises through the gap, the defect's charge seems to go from +1 to −1. (+1/−1) isn't settled: at a charge of 0, the search for a trapped electron found only one that has at most a quarter of its orbital on any one atom, and whose depth this method can't give. Such a carrier can still be a small polaron that one atom shares with its neighbours. By r²SCAN or r²SCAN+rVV10, with the self-interaction taken out, most that we examined had over two thirds of their orbital on seven atoms. Whatever that state's energy, the charges +1 and −1 cross 3.84 eV above the valence-band top and 1.30 eV below the conduction-band bottom, so the donor level is at least that deep. The charge of −1 may not be stable at all, since the state at a charge of 0 may lie lower.", "Counting from the valence-band top, the study from r²SCAN's energies, in HSE06's gap of 4.5 eV, has (+1/−1) unsettled at 3.30 eV.", "At a charge of +1, it has 1 N at 1.01 Å. At a charge of −1, it has 2 Ge at 1.67 Å and 2 Be at 1.79 Å.", "Another form of this crystal is 3 meV per atom lower, so this one may be unstable to a distortion that this supercell can't hold."]}, "run_times": {"this_property": ["Our DFT code, r²SCAN DFPT permittivity and Born charges with their ground state (8 atoms, 128 k-points, further k-points of its own for the field's response): 12 s on 4 vCPUs (AMD EPYC).", "Our DFT code, RPA@r²SCAN dielectric matrix at one q-point with its ground state (8 atoms, 9 k-points, 660 empty bands, 150 eV screening cutoff): 9 s on 4 vCPUs (AMD EPYC).", "Our DFT code, DD-RSH-CAM single point (8 atoms, 75 k-points): 11 s on 16 vCPUs (AMD EPYC).", "Our DFT code, DD-RSH-CAM's screened stand-in single point with band energies (8 atoms, 75 k-points, bands at 1 k-point): 17 s on 16 vCPUs (AMD EPYC).", "Our DFT code, r²SCAN single point (8 atoms, 128 k-points): 6 s on 4 vCPUs (AMD EPYC).", "Our DFT code, HSE06 single point with band energies (8 atoms, 75 k-points, bands at 1 k-point): 10 s on 16 vCPUs (AMD EPYC).", "Our DFT code, r²SCAN single point with band energies (8 atoms, 245 k-points, bands at 4 k-points): 4 s on 4 vCPUs (AMD EPYC).", "Our DFT code, r²SCAN DFPT Γ-point phonons, permittivity and Born charges with their ground state (8 atoms, 128 k-points, further k-points of its own for the field's response): 21 s on 4 vCPUs (AMD EPYC).", "pydefect, finite-size charge corrections, 15 runs: 2 to 4 s each on 4 vCPUs (AMD EPYC), summing to 38 s.", "Its runs, timed or not, include those on the perfect crystal, and the semilocal search for the defect's structures."]}}